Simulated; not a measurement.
{"formula": "Nd2CoMnO6", "space_group": "P2_1/c", "property": "surface energy and band edges", "of": {"face": "(1 1 1)", "termination": "O, with 3 O at 0.15 Å beneath it as cut"}, "method": {"name": "r²SCAN+U (U = 2.3 eV on Co and 1.7 eV on Mn) on a slab", "program": "our DFT code", "known_error": "Magnets with a gap are untested, and on ten faces of other crystals ionisation energies were on average 0.8 eV too low in r²SCAN and 0.4 eV off in HSE06, and up to 1.7 and 1.1 too low. No slab in those tests had a U."}, "notes": ["The slab was started in the crystal's magnetic order, and no other was tried at the face.", "The band edges are the crystal's own, and leave out the face's states in the gap.", "The moments are sizes, for each element's outermost atoms, however deep those lie. Each is within a sphere whose radius is about 0.4 of its atom's shortest bond, so a change in that bond at the face changes the value by that alone.", "The cut breaks 14.1 Nd–O (2.41 to 2.71 Å), 4.7 Co–O (2.07 Å) and 4.7 Mn–O (1.91 Å) bonds per nm², for the two new faces together.", "The band edges leave out the 4f levels of Nd, which may really lie in the gap and set the ionisation energy or the affinity.", "The slab is bare and stoichiometric. A learned potential (PET-OMat) chose its cut and starting positions, from which r²SCAN+U relaxed it, with its middle held. A reconstruction may have been missed.", "The remaining notes are on the crystal's structure and ground state.", "Nd is calculated as trivalent, with its 4f electrons held in the core, so their moment and levels are left out. Its PAW file is pslibrary's, regenerated with an added f projector that was set by agreement with VASP.", "In our tests on oxides, the gap in r²SCAN with a U missed measured ones by 0.5 eV on average, and was about as often too wide as too narrow.", "r²SCAN+U can choose the wrong magnetic order, or give one to a crystal that really has none."], "caution": "Some of these results are doubtful; see the notes after them.", "values": {"surface_energy_J_per_m2": 1.4, "ionisation_energy_eV": 6.02, "electron_affinity_eV": 4.32, "gap_at_face_eV": 0.94, "filled_surface_states_above_valence_top_eV": 0.25, "empty_surface_states_below_conduction_bottom_eV": 0.5, "tensile_surface_stress_averaged_over_directions_N_per_m": 1.8, "outer_atoms_move_out_from_slab_middle_A": {"O": -0.31}, "moment_within_spheres_of_topmost_atoms_μB": {"Co": 2.46, "Mn": 2.67}, "their_moment_within_spheres_in_the_crystal_μB": {"Co": 2.53, "Mn": 2.76}}, "structure": {"cell": {"a": 5.423, "b": 5.555, "c": 9.41, "beta": 125.07}, "sites": [["Nd", "4e", 0.2616, 0.0514, 0.7498], ["Co", "2a", 0, 0, 0], ["Mn", "2d", 0.5, 0, 0.5], ["O", "4e", 0.1773, 0.0195, 0.2594], ["O", "4e", 0.2617, 0.7007, 0.0423], ["O", "4e", 0.3471, 0.2198, 0.0451]], "relaxed_in": "r²SCAN+U (U = 2.3 eV on Co and 1.7 eV on Mn)", "starting_structure": "a calculated one from the Materials Project", "slab": {"atoms": 120, "thickness_A": 16.4, "surface_cell": {"a": 7.76, "b": 10.93, "gamma": 91.0}}}, "ground_state": {"method": "r²SCAN+U", "program": "our DFT code", "energy_above_hull_meV_per_atom": 0, "magnetic_order_without_4f_moments": "ferromagnetic"}, "notes_on_the_results": {"notes": ["A calculation of the band edges in HSE06 failed.", "In the slab's middle, the orbitals that have a U started from the crystal's own filling. Near its faces they went on from a thinner slab's, which had started from that too. The free atoms were slightly shaken. Some or all of the outer Co ions ended in another filling than the crystal's. The outer ions' other fillings weren't searched, and one may lie lower."]}, "run_times": {"this_property": ["The learned potential PET-OMat, first guess at the structure, which DFT may not use (20 atoms): 12 s on 4 vCPUs (AMD EPYC).", "The learned potential PET-OMat, screening and relaxations of candidate slabs, 3 runs (at most 96 atoms): from 2.2 min (1 face) to 7.6 min (14 faces) on 16 vCPUs, summing to 12 min.", "Our DFT code, r²SCAN+U relaxation in a fixed cell, 11 runs (spin-polarised): from 27 s (20 atoms, 60 k-points, 5 steps) to 13 min (120 atoms, 6 k-points, cell with vacuum, 6 steps) on 16 vCPUs, summing to 58 min.", "Our DFT code, r²SCAN+U single point (20 atoms, 54 k-points, spin-polarised): 51 s on 4 vCPUs (Intel Xeon).", "Our DFT code, r²SCAN+U single point, 14 runs (spin-polarised): from 12 s (20 atoms, 60 k-points) to 3.4 min (120 atoms, 6 k-points, cell with vacuum) on 16 vCPUs, summing to 21 min.", "Our DFT code, r²SCAN+U single point with band energies, 4 runs (spin-polarised, cell with vacuum): from 4.3 min (60 atoms, 12 k-points, bands at 29 k-points) to 12 min (120 atoms, 6 k-points, bands at 17 k-points) on 16 vCPUs (Intel Xeon), summing to 29 min.", "Our DFT code, r²SCAN+U single point with band energies (20 atoms, 36 k-points, bands at 1 k-point, spin-polarised): 30 s on 4 vCPUs (Intel Xeon).", "Our DFT code, HSE06 single point with band energies (20 atoms, 36 k-points, bands at 6 k-points, spin-polarised): 16 min on 16 vCPUs (Intel Xeon).", "Our DFT code, HSE06 single point, with its SCF unconverged, 2 runs (80 atoms, 4 k-points, spin-polarised, cell with vacuum): 20 to 53 min each on 32 vCPUs (Intel Xeon).", "Our DFT code, HSE06 single point, with its SCF unconverged (40 atoms, 6 k-points, spin-polarised, cell with vacuum): 8.2 min on 16 vCPUs (Intel Xeon).", "Our DFT code, HSE06 single point, 3 runs (40 atoms, 6 k-points, spin-polarised, cell with vacuum): 76 min to 2.9 h each on 16 vCPUs (Intel Xeon), summing to 6.0 h.", "Together these used 174 vCPU-hours.", "These runs were for 4 cuts of its faces together."]}}